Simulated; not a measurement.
{"formula": "Mg2Sn2Bi", "space_group": "P2_1/m", "property": "Mössbauer parameters", "of": {"nucleus": "119Sn"}, "method": {"name": "r²SCAN+rVV10", "program": "dft", "known_error": "In our tests its isomer shifts missed 27 measured ones by 0.12 mm/s on average, and its splittings were typically a quarter off, and too large for tin(II)."}, "notes": ["The parameters are for atoms at rest. Velocities are for the γ ray of 23.87 keV. The splitting has the sign of eQVzz, for the excited level's tabulated quadrupole moment Q of −132 mb (Stone, IAEA, INDC(NDS)-0833, 2021). A site's number counts its element's sites in the structure's order.", "The isomer shift is against CaSnO₃ or SnO₂, from the density at the nucleus by a straight line that is fitted to the measured shifts of 27 sites. How well it ranks similar crystals hasn't been tested.", "Spin–orbit coupling is left out, which can move the gradients at and beside Sn and Bi. In our tests it moved some heavy elements' by next to nothing, and Bi's in Bi₂Se₃ by over half."], "structure": {"cell": {"a": 6.506, "b": 4.549, "c": 8.893, "beta": 95.3}, "sites": [["Mg", "2e", 0.0313, 0.25, 0.2554], ["Mg", "2e", 0.6591, 0.25, 0.5856], ["Sn", "2e", 0.1806, 0.25, 0.5934], ["Sn", "2e", 0.5321, 0.25, 0.2217], ["Bi", "2e", 0.7986, 0.25, 0.9342]], "relaxed_in": "r²SCAN+rVV10", "starting_structure": "a calculated one from the Alexandria database"}, "values": {"sites": {"Sn1": {"isomer_shift_mm_per_s": 2.42, "quadrupole_splitting_mm_per_s": -0.99, "Vzz_1e21_V_per_m2": 11.3, "asymmetry": 0.57, "Vzz_axis": "at 90° to its shortest bond (to Mg)"}, "Sn2": {"isomer_shift_mm_per_s": 2.77, "quadrupole_splitting_mm_per_s": -0.26, "Vzz_1e21_V_per_m2": 2.91, "asymmetry": 0.68, "Vzz_axis": "towards a neighbouring Mg"}}, "mean_isomer_shift_mm_per_s": 2.59}, "ground_state": {"method": "r²SCAN+rVV10", "program": "dft", "energy_above_hull_meV_per_atom": 143, "magnetic_order": "none"}, "notes_on_the_results": {"notes": ["At Sn2, a coarser mesh of k-points changes the quadrupole splitting by 0.01 mm/s.", "By Löwdin's projections, Sn1's valence shell holds 1.76 s and 3.39 p electrons, of which the p orbital along the axis of Vzz holds 0.98 electrons, and the two across it 1.21 each on average; Sn2's valence shell holds 1.78 s and 2.77 p electrons, of which the p orbital along the axis of Vzz holds 0.89 electrons, and the two across it 0.94 each on average. These counts move charge from anions to cations, so they compare only between sites with like neighbours, and to about 0.03 electron. In our tests such counts followed large changes of a gradient, but not always those of about 10%. In a few test crystals an s electron was worth about +3.6 mm/s of shift, and a p electron −0.4."]}, "run_times": {"this_property": ["r²SCAN+rVV10 single point with electric field gradients, 2 runs (10 atoms): 21 s (672 k-points) and 38 s (1,440 k-points) on 16 vCPUs (AMD EPYC).", "r²SCAN+rVV10 single point (10 atoms, 360 k-points): 18 s on 16 vCPUs (AMD EPYC).", "Together these used 21 vCPU-minutes."]}}